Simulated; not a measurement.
{"material": "WSe₂ on ZrSeS", "family": "stacked monolayers of transition-metal dichalcogenides", "design": {"first": "ZrSeS", "second": "WSe2"}, "what": "The band offsets of one monolayer on another. The barrier for an electron is the second sheet's conduction edge less the first's, and for a hole the first's valence edge less the second's. Where a sheet's two faces are of different elements, the one named last faces the other sheet. A polar sheet's free structure may be given either way up. No sheet's stability was tested. Structures are Cartesian, in Å.", "method": "Each free sheet is relaxed in r²SCAN+rVV10 within its structure type, after a rough relaxation in PBEsol. Its band edges against the vacuum are HSE06's, with r²SCAN's shift by spin–orbit coupling. A slightly strained common cell, relaxed in r²SCAN+rVV10, adds the dipole that joining makes. It stands for a twisted or incommensurate stack, on which the spacing and binding depend. The sheets' mixing of states and screening of each other are left out, as are excitons, and an alloy is one ordered cell. All is in VASP, without spin polarisation.", "check_against_measurements": {"summary": "Five measured barriers for electrons, all between dichalcogenides of Mo, W or Pt, were missed by 0.07 eV on average, and the difference between two that share a sheet by 0.13 eV, against 0.29 for predicting no change. Three are differences of excitons' energies that neglect their binding, so are probably too small (Baranowski 2017, Catanzaro 2023, Zhao 2024), one is converted from a valence offset (Li 2021, with Goryca 2019's gaps), and the only one from tunnelling spectra was missed by 0.26 eV (Zhang 2025). No polar sheet, no sheet of Zr, Hf or Pd, and no gap or binding energy was checked.", "properties": {"barrier for electrons": {"bar": "missed, with only five measured junctions and four independent changes, where it asks for six of each (their error in a change was 0.13 eV, against 0.29 for predicting none)", "least_change_taken_as_resolved": "0.3 eV"}}, "failed": {"barrier for holes": "an error in a change of 1.12 eV, against a bar of 0.35 and 1.07 for predicting no change, mostly through three doubtful measurements among nine"}}, "first": {"name": "ZrSeS", "formula": "ZrSeS", "structure_type": "octahedra, like CdI₂", "edges_against_the_facing_vacuum_eV": {"r2SCAN": {"valence": -6.17, "conduction": -5.092}, "HSE06": {"valence": -6.421, "conduction": -4.932}, "HSE06_with_spin_orbit_shift": {"valence": -6.305, "conduction": -4.929}}, "edges_in_this_cell's_zone": ["Γ", "M"], "gap_eV": 1.376, "least_direct_gap_eV": 1.981, "vacuum_rise_from_far_to_facing_side_eV": -0.084, "before_relaxing": {"symbols": ["S", "Zr", "Se"], "cell": [[3.6751, 0.0, 0.0], [-1.83755, 3.18273, 0.0], [0.0, 0.0, 17.151943]], "positions": [[-0.0, 2.12182, 7.0], [0.0, 0.0, 8.450097], [1.83755, 1.06091, 10.151943]]}, "relaxed": {"symbols": ["S", "Zr", "Se"], "cell": [[3.73564, 0.0, 0.0], [-1.86782, 3.235159, 0.0], [0.0, 0.0, 17.006284]], "positions": [[-0.0, 2.156773, 7.0], [-0.0, 0.0, 8.38677], [1.86782, 1.078386, 10.006284]]}}, "second": {"name": "WSe2", "formula": "WSe2", "structure_type": "trigonal prisms, like MoS₂", "edges_against_the_facing_vacuum_eV": {"r2SCAN": {"valence": -5.308, "conduction": -3.622}, "HSE06": {"valence": -5.493, "conduction": -3.472}, "HSE06_with_spin_orbit_shift": {"valence": -5.248, "conduction": -3.527}}, "edges_in_this_cell's_zone": ["K", "K"], "gap_eV": 1.72, "least_direct_gap_eV": 1.72, "vacuum_rise_from_far_to_facing_side_eV": -0.0, "before_relaxing": {"symbols": ["Se", "W", "Se"], "cell": [[3.3667, 0.0, 0.0], [-1.68335, 2.915648, 0.0], [0.0, 0.0, 17.362545]], "positions": [[-0.0, 1.943765, 7.0], [0.0, 0.0, 8.681272], [-0.0, 1.943765, 10.362545]]}, "relaxed": {"symbols": ["Se", "W", "Se"], "cell": [[3.304491, 0.0, 0.0], [-1.652245, 2.861773, 0.0], [0.0, 0.0, 17.333978]], "positions": [[-0.0, 1.907849, 7.0], [-0.0, 0.0, 8.666989], [-0.0, 1.907849, 10.333978]]}}, "alignment": "type II, with electrons in ZrSeS and holes in WSe₂, 0.41 eV apart", "barriers_from_first_into_second_eV": {"electron": 1.313, "hole": -0.969}, "stack": {"principal_strains": [[0.0108, 0.0108], [-0.0104, -0.0104]], "spacing_A": 3.407, "rigid_binding_meV_per_A2": 15.5, "rise_of_second_sheet_by_the_dipole_eV": -0.088, "before_relaxing": {"symbols": ["S", "Zr", "Se", "S", "Zr", "Se", "S", "Zr", "Se", "Se", "W", "Se", "Se", "W", "Se", "Se", "W", "Se", "Se", "W", "Se"], "cell": [[6.540017, 0.0, 0.0], [-3.270009, 5.663822, 0.0], [0.0, 0.0, 23.679262]], "positions": [[2.180006, 3.775881, 10.006284], [-0.0, 3.775881, 8.619514], [1.090002, 1.887941, 7.0], [2.180006, 0.0, 10.006284], [0.0, 0.0, 8.619514], [-2.180006, 3.775881, 7.0], [-1.090003, 1.887941, 10.006284], [3.270009, 1.887941, 8.619514], [4.360011, 0.0, 7.0], [0.31, 2.057941, 16.679262], [-1.325004, 3.001911, 15.012273], [0.31, 2.057941, 13.345284], [3.580009, 2.057941, 16.679262], [1.945004, 3.001911, 15.012273], [3.580009, 2.057941, 13.345284], [-1.325004, 4.889851, 16.679262], [0.31, 0.17, 15.012273], [-1.325004, 4.889851, 13.345284], [1.945005, 4.889851, 16.679262], [3.580009, 0.17, 15.012273], [1.945005, 4.889851, 13.345284]]}, "relaxed": {"symbols": ["S", "Zr", "Se", "S", "Zr", "Se", "S", "Zr", "Se", "Se", "W", "Se", "Se", "W", "Se", "Se", "W", "Se", "Se", "W", "Se"], "cell": [[6.540017, 0.0, 0.0], [-3.270009, 5.663822, 0.0], [0.0, 0.0, 23.741623]], "positions": [[2.179741, 3.772859, 9.973932], [0.000323, 3.775225, 8.605256], [1.089146, 1.888324, 7.0], [2.1803, 0.003444, 9.969452], [-8.1e-05, 0.000479, 8.605695], [4.360013, 3.775716, 7.000958], [-1.090321, 1.887523, 9.976372], [3.269626, 1.888041, 8.605841], [4.360537, -0.000335, 7.000773], [0.310905, 2.058038, 16.74113], [-1.324703, 2.998809, 15.061143], [0.314341, 2.058777, 13.378746], [3.579686, 2.058008, 16.741281], [1.946378, 3.003394, 15.060437], [3.578615, 2.057855, 13.37677], [-1.325315, 4.888903, 16.741623], [0.310315, 0.171002, 15.06155], [-1.326351, 4.884537, 13.385794], [1.944712, 4.890411, 16.741369], [3.578885, 0.171332, 15.061599], [1.943319, 4.894114, 13.381672]]}}, "run_times": ["r²SCAN+rVV10 relaxation of a free sheet in VASP, on 9×9 k-points (3 atoms): 398 s on 16 vCPUs (AMD EPYC).", "r²SCAN and HSE06 bands of a free sheet in VASP, on 12×12 k-points (3 atoms): 125 s on 16 vCPUs (Intel Xeon).", "r²SCAN bands of a free sheet with spin–orbit coupling in VASP, on 24×24 k-points (3 atoms): 272 s on 16 vCPUs (AMD EPYC).", "r²SCAN+rVV10 relaxation of a free sheet in VASP, on 10×10 k-points (3 atoms): 314 s on 16 vCPUs (Intel Xeon).", "r²SCAN and HSE06 bands of a free sheet in VASP, on 18×18 k-points (3 atoms): 209 s on 16 vCPUs (Intel Xeon).", "r²SCAN bands of a free sheet with spin–orbit coupling in VASP, on 36×36 k-points (3 atoms): 575 s on 16 vCPUs (AMD EPYC).", "r²SCAN+rVV10 search for the stack's spacing in VASP, on 4×4 k-points (21 atoms): 433 s on 16 vCPUs (AMD EPYC).", "r²SCAN+rVV10 relaxation of the stack in VASP, on 4×4 k-points (21 atoms): 491 s on 16 vCPUs (AMD EPYC).", "r²SCAN+rVV10 energy and dipole of the stack in VASP, on 4×4 k-points (21 atoms): 297 s on 16 vCPUs (Intel Xeon).", "r²SCAN+rVV10 energy and dipole of the stack's lower sheet in VASP, on 4×4 k-points (9 atoms): 114 s on 16 vCPUs (AMD EPYC).", "r²SCAN+rVV10 energy and dipole of the stack's upper sheet in VASP, on 4×4 k-points (12 atoms): 168 s on 16 vCPUs (AMD EPYC)."]}